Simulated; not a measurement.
{"formula": "LaSc2Au3", "space_group": "P4/mmm", "property": "optical response and colour of a metal", "method": {"name": "r²SCAN", "program": "dft", "known_error": "In our tests on 21 metals, its reflectance near 633 nm missed the measured one by 4 percentage points in the median, but by 19 to 28 in copper, TiN and AuAl₂, and in an earlier test by 38 in VN."}, "notes": ["The spectrum is that of independent particles, without local fields or spin–orbit coupling. The free electrons' damping isn't calculated, but taken as 0.1 eV. The transitions between bands are smeared by 0.1 eV, and their lifetimes, which would smooth peaks and dips, are left out.", "A reflectance is a flat surface's at normal incidence, and the colour is that of its mirror reflection in daylight. They and ε are means over polarisations. The film is free-standing and has that mean ε, and the sunlight is AM1.5G. The sphere is far smaller than the wavelength, and a value for a range is a mean over photon energy. The dip is the lowest clear local minimum from 390 to 750 nm, and its place is only rough.", "r²SCAN puts the filled d bands of Au too high, so any transitions from them begin too low, in a true metal by some tenths of an eV. These are the figures of the magnetic order that is given, and can change much with that order. The plasma energy and colour can be far off if the moments are false. r²SCAN misplaces the f levels of La, so the transitions from or to them are unreliable.", "The lowest plasmon is taken as the first energy at which ε₁ rises through zero with an ε₂ under 2, or under 5 if that zero is sharp. The strongest peak of energy loss can lie far higher. Over 8 eV ε₁ often grazes zero, so the plasmon can be many eV wide, and another zero could have counted. Its energy hasn't been tested against measurement."], "caution": "The crystal's structure or ground state is in some doubt; see the notes after the results.", "structure": {"cell": {"a": 3.477, "c": 10.656}, "sites": [["La", "1a", 0, 0, 0], ["Sc", "2g", 0, 0, 0.3455], ["Au", "1d", 0.5, 0.5, 0.5], ["Au", "2h", 0.5, 0.5, 0.2081]], "relaxed_in": "r²SCAN", "starting_structure": "a calculated one from the Alexandria database"}, "values": {"unscreened_plasma_energy_of_free_electrons_eV": 4.79, "least_unscreened_plasma_energy_over_polarisations_eV": 2.77, "polarisation_of_plasmon_and_onset": "across c", "lowest_plasmon_eV": 11.88, "interband_onset_eV": null, "reflectance_percent": {"450 nm": 39, "550 nm": 52, "633 nm": 49, "650 nm": 52}, "permittivity_at_633_nm": {"ε1": -3.2, "ε2": 9.5}, "dip_in_reflectance": {"wavelength_nm": 610, "reflectance_percent": 46}, "interband_ε2": {"0.5 eV": 49, "0.75 eV": 41, "1 eV": 41, "1.25 eV": 21, "1.5 eV": 14, "2 eV": 9.4, "3 eV": 7.6, "5 eV": 7.9}, "plasmonic_quality_−ε1/ε2_at_633_nm": 0.34, "colour_CIELAB": {"L*": 76, "a*": -7, "b*": 10, "C*": 12}, "sunlight_absorbed_by_an_opaque_piece_percent": 39, "daylight_through_a_10_nm_film_percent": 37, "width_of_hyperbolic_range_eV": 0.0, "absorption_of_a_small_sphere_in_water_um2_per_um3": {"400 to 700 nm": 26, "700 to 1350 nm": 6.8}, "mean_interband_ε2_from_800_to_2500_nm": 33}, "ground_state": {"method": "r²SCAN", "program": "dft", "energy_above_hull_meV_per_atom": 29, "magnetic_order": "ferromagnetic", "kind_of_order_is_decided_in_this_method": false}, "notes_on_the_results": {"notes": ["The free electrons' plasma energy is 4.79 eV (5.5 across c and 2.8 along c). The plasmon is given for light polarised across c, where the crystal conducts best. That polarisation's ε₁ first rises through zero at 1.99 eV, but with an ε₂ of 9.2 that is too damped to count as a plasmon. The lowest zero that is sharp, or has little loss, is the plasmon at 11.88 eV.", "Up to 8 eV, the mean ε₂ of the transitions between bands has local peaks of 13 at 2.2 eV and 11 at 5.6 eV. For light polarised across c, the ε₂ of the transitions between bands is already over 1 at 0.3 eV, the lowest energy that is looked at, so no onset is given. A clear window, in which it stays under 1 just above the plasmon, is looked for only where the plasmon lies under 5 eV.", "At 633 nm, by axis, ε is −0.73 + 8.9i across c and −8.3 + 11i along c. Depending on the polarisation, it reflects 42% across c and 64% along c, a contrast of 21 points by the unrounded values.", "The absorption of a small sphere of it in water has no strong, clear peak between 0.5 and 5 eV. The sphere's plasmon needs ε₁ near −3.5 and a small ε₂.", "From 0.3 eV, the lowest energy that is looked at, to 0.96 eV, ε₁ is negative for one polarisation and positive for another, and that is the widest of several such stretches. But to count as hyperbolic it has to be larger in size than ε₂ in both, and no such range is 0.05 eV wide. Within that stretch it comes nearest at 0.80 eV, where ε is −39 + 37i across c and 19 + 65i along c.", "The remaining notes are on the crystal's structure and ground state.", "The magnetic order is undecided, since the lowest states are too close to rank with confidence. DFT often gives a metal weak moments that the real one lacks, so this one's may not be real."]}, "run_times": {"this_property": ["r²SCAN single point with independent-particle optics (6 atoms, 784 k-points, 196-point k-mesh for the optics, 109 bands, k·p interpolation between the k-points, spin-polarised): 1.9 min on 4 vCPUs (AMD EPYC)."]}}